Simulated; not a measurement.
{"formula": "MgCoAs2O7", "space_group": "P2_1/c", "property": "effective masses", "method": {"name": "r²SCAN+U without spin–orbit coupling or phonons, as the bare bands' conductivity masses, averaged over each edge's carriers at 300 K", "program": "The DFT code and BoltzTraP2 26.3.1"}, "notes": ["A carrier's mass is the harmonic mean over directions.", "The distance to the next band is the least at one k-point, among the states within 0.1 eV of the edge.", "The moments are held in their order, which a real crystal may have lost at 300 K. Another order, even of nearly the same energy, can halve or double a heavy mass.", "Values are capped at 50 mₑ. A heavier mass is only rough, and the interpolation's noise can make it far too light.", "These masses can depend strongly on the U, and with the same U two codes differed by a quarter in one of our tests. Real carriers in such a crystal may hop as small polarons, which are left out.", "Coordinates of k are in the reciprocal axes of the conventional cell.", "The remaining notes are on the crystal's structure and ground state.", "In our tests on oxides, the gap in r²SCAN with a U missed measured ones by 0.5 eV on average, and was about as often too wide as too narrow.", "r²SCAN+U can choose the wrong magnetic order, or give one to a crystal that really has none."], "caution": "Some of these results are doubtful; see the notes after them.", "values": {"electron_mass_mₑ": 0.46, "electron_masses_by_direction_mₑ": {"at 8° from the normal to the ab plane": 0.41, "at 8° from a": 0.44, "along b": 0.53}, "electron_density_of_states_mass_mₑ": 0.45, "effective_density_of_conduction_states_at_300_K_per_cm3": 7.5e+18, "conduction_bottom_at": "Γ", "distance_to_the_next_conduction_band_of_its_spin_eV": 0.54, "hole_mass_mₑ": 15, "hole_masses_by_direction_mₑ": {"along b": 10, "at 16° from [10−1]": 11, "at 2° from [101]": "over 50"}, "hole_density_of_states_mass_mₑ": 13, "effective_density_of_valence_states_at_300_K_per_cm3": 1.2e+21, "valence_top_at": "near k = (0.17, 0.49, −0.54)", "distance_to_the_next_valence_band_of_its_spin_eV": 0.0}, "structure": {"cell": {"a": 7.208, "b": 8.527, "c": 9.572, "beta": 114.73}, "sites": [["Mg", "4e", 0.2319, 0.0691, 0.1132], ["Co", "4e", 0.3065, 0.0573, 0.6722], ["As", "4e", 0.0458, 0.736, 0.7319], ["As", "4e", 0.4774, 0.7289, 0.0365], ["O", "4e", 0.0169, 0.5921, 0.6059], ["O", "4e", 0.1471, 0.2446, 0.7139], ["O", "4e", 0.0992, 0.5925, 0.1776], ["O", "4e", 0.2426, 0.6663, 0.901], ["O", "4e", 0.3642, 0.2414, 0.551], ["O", "4e", 0.4501, 0.5998, 0.6118], ["O", "4e", 0.4763, 0.0796, 0.3394]], "relaxed_in": "r²SCAN+U (U = 2.3 eV on Co)", "starting_structure": "a calculated one from the Materials Project"}, "ground_state": {"method": "r²SCAN+U", "program": "dft", "energy_above_hull_meV_per_atom": 4, "magnetic_order": "antiferromagnetic"}, "notes_on_the_results": {"notes": ["Holes, whose edge lies at a point near k = (0.17, 0.49, −0.54): 10.1 mₑ along b, 10.7 at 16° from [10−1] and 98 at 2° from [101], with a harmonic mean of 14.8. Their density-of-states mass, with all bands and valleys, is 13.2 mₑ. At the edge's own wavevector, the next band of its spin lies 0.05 eV lower. Among the states within 0.1 eV of the edge, that vertical distance falls to zero.", "The remaining notes are on the crystal's structure and ground state.", "The crystal's relaxation moved far from the starting structure."], "on_the_method": {"known_error": "We have no test on magnets or on bands as narrow as its holes', whose masses depend strongly on the functional and the U, and whose real carriers often hop as small polarons."}}, "run_times": {"this_property": ["r²SCAN+U single point with band energies, 8 runs (44 atoms, 72 k-points, spin-polarised): from 77 s (bands at 1 k-point) to 5.8 min (bands at 227 k-points) on 16 vCPUs (AMD EPYC), summing to 33 min.", "BoltzTraP2, band interpolation and Boltzmann transport (44 atoms, 14 bands, 328 irreducible k-points): 8 s on 4 vCPUs (Intel Xeon).", "Together these used 8.7 vCPU-hours."]}}